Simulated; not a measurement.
{"guest": "N", "face": "NiSi(010)", "about": "N in place of Si, from the face inwards. That bears on whether it gathers at the face of a growing film of NiSi, or is buried in it. The face was cut from the crystal with a = 5.16, b = 3.36, c = 5.60 Å, with Ni and Si outermost.", "method": "Plane-wave PAW DFT in VASP 6.6.1, with its usual datasets at 450 eV. rev-vdW-DF2 made the structures, from the proposals of the learned potential PET-MAD. RPBE, BEEF-vdW and r²SCAN+rVV10 are single points on those, with all lengths scaled to each one's own lattice. The face is an ideal one, in a small cell with no other defect, and energies are electronic unless they say otherwise. The slab is Ni28Si28, 10.0 Å thick with its lowest 16 atoms held, in a cell of 0.58 nm² by 23.6 Å. Its k-mesh is 3×3 for structures and 5×5 for energies, which are extrapolated from a Gaussian smearing of 0.2 eV, and have a dipole correction. The slab's runs have no spin, and each state was tested for a magnet from one start in rev-vdW-DF2. Against rev-vdW-DF2's, lengths are +1.0% in RPBE, +0.5% in BEEF-vdW, -0.8% in r²SCAN+rVV10. The guest is counted from NH3 less 3/2 H2, in the gas, and the atom that it replaces from solid Si, which needn't be in equilibrium with this compound.", "search": "One Si atom was replaced in each of 4 of its planes. At each site, PET-MAD relaxed 32 starts up to 1.5 Å off the site, and DFT the lowest one or two that stayed within 2.4 Å of it and left the other atoms on theirs. Any structure in which whole planes of the film had slid was set aside, even if lower, since these values are for the unfaulted film. The guest may be lower between the atoms, on top of the face, or where a neighbour has filled the site, none of which is sought here, and nor is any barrier.", "known_errors": ["Our check against measurements, mostly quoted ones, had only lone atoms in pure metals, with no halogen and only two on a lattice site. It added the interstitials' zero-point energies. For the deepest H's energy against the enthalpy of solution in the bulk, in 14 cases (H), rev-vdW-DF2 was off by a mean 0.11 eV (24% of their mean size), and by 21% in the changes between them, which met our mark. The first figure is 42% in RPBE, 52% in BEEF-vdW and 23% in r²SCAN+rVV10. For the face's state against the deepest, beside the enthalpy of segregation, in 15 cases (C, S, Si and H), rev-vdW-DF2 was off by a mean 0.29 eV (23% of their mean size), and by 56% in the changes between them, which missed our mark. The first figure is 25% in RPBE, 25% in BEEF-vdW and 30% in r²SCAN+rVV10. Those on a lattice site were off by 0.70 eV (50%) and 0.75 eV (79%), against measurements that we had marked beforehand as weak.", "In random samples, the differences between a case's states and tops moved by a mean 0.01 eV (1% of their mean size) and at most 0.10 eV, in 174 cases, with two more k-points each way in rev-vdW-DF2. Lone atoms' formation energies then moved by a mean 0.01 eV (1% of their mean size) and at most 0.14 eV, in 171 cases. The Bader charges' grid wasn't tested.", "Our DFT code, a second code with its own datasets, differed on the energies between states and tops by a mean 0.02 eV (1% of their mean size) and at most 0.14 eV, in 122 cases, and in r²SCAN+rVV10 by a mean 0.02 eV (1% of their mean size) and at most 0.15 eV, in 122 cases. It didn't repeat the formation energies.", "On lattice sites, a larger slab moved those differences in rev-vdW-DF2 by a mean 0.11 eV (13% of their mean size) and at most 0.53 eV, in 18 cases, and the formation energies by a mean 0.09 eV (5% of their mean size) and at most 0.59 eV, in 20 cases.", "Between the atoms, a larger slab moved those differences in rev-vdW-DF2 by a mean 0.08 eV (4% of their mean size) and at most 0.37 eV, in 9 cases, and the formation energies by a mean 0.05 eV (4% of their mean size) and at most 0.20 eV, in 9 cases.", "With three times the starts, on the same potential, 1 of 119 states and 1 of 15 tops were new or over 0.05 eV lower."], "sites": [{"site_under_the_outermost_atoms_Å": 0.0, "the_guest_lies": "beside or over the vacancy, rather than in it", "formation_energy_eV": {"rev-vdW-DF2": 2.06, "RPBE": 2.18, "BEEF-vdW": 1.92, "r²SCAN+rVV10": 2.1, "range": "0.26 eV, 13% of their mean size", "signs": "agree"}, "energy_over_that_at_5.0_Å_eV": {"rev-vdW-DF2": -1.66, "RPBE": -1.83, "BEEF-vdW": -1.77, "r²SCAN+rVV10": -1.83, "range": "0.17 eV, 10% of their mean size", "signs": "agree"}, "in_rev-vdW-DF2": {"move_off_the_site_Å": 2.22, "height_over_the_clean_face's_outermost_atoms_Å": -0.03, "nearest_neighbours_Å": {"Si": [1.72], "Ni": [1.8, 1.85]}, "bader_charge_e": -1.4, "largest_move_of_a_film_atom_Å": 1.24, "it_and_its_neighbours_Å": "N 0.00 0.00 -0.03; Si 0.60 -0.42 -1.60; Ni -1.63 0.67 0.35; Ni 1.36 1.25 -0.01"}}, {"site_under_the_outermost_atoms_Å": 1.6, "the_guest_lies": "beside or over the vacancy, rather than in it", "formation_energy_eV": {"rev-vdW-DF2": 2.23, "RPBE": 2.39, "BEEF-vdW": 2.1, "r²SCAN+rVV10": 2.29, "range": "0.29 eV, 13% of their mean size", "signs": "agree"}, "energy_over_that_at_5.0_Å_eV": {"rev-vdW-DF2": -1.49, "RPBE": -1.63, "BEEF-vdW": -1.59, "r²SCAN+rVV10": -1.63, "range": "0.14 eV, 9% of their mean size", "signs": "agree"}, "in_rev-vdW-DF2": {"move_off_the_site_Å": 2.21, "height_over_the_clean_face's_outermost_atoms_Å": 0.22, "nearest_neighbours_Å": {"Si": [1.76, 1.77], "Ni": [1.97]}, "bader_charge_e": -1.76, "largest_move_of_a_film_atom_Å": 0.67, "it_and_its_neighbours_Å": "N 0.00 0.00 0.22; Si -0.42 -1.64 -0.27; Si -0.87 1.53 -0.02; Ni 1.89 -0.25 -0.28"}}, {"site_under_the_outermost_atoms_Å": 3.3, "the_guest_lies": "in the site", "formation_energy_eV": {"rev-vdW-DF2": 3.66, "RPBE": 3.96, "BEEF-vdW": 3.65, "r²SCAN+rVV10": 3.85, "range": "0.31 eV, 8% of their mean size", "signs": "agree"}, "energy_over_that_at_5.0_Å_eV": {"rev-vdW-DF2": -0.06, "RPBE": -0.06, "BEEF-vdW": -0.05, "r²SCAN+rVV10": -0.07, "range": "0.02 eV, of values near zero", "signs": "agree"}, "in_rev-vdW-DF2": {"move_off_the_site_Å": 0.76, "height_over_the_clean_face's_outermost_atoms_Å": -3.42, "nearest_neighbours_Å": {"Si": [1.89, 1.9], "Ni": [1.96, 2.04]}, "bader_charge_e": -1.55, "largest_move_of_a_film_atom_Å": 0.41, "it_and_its_neighbours_Å": "N 0.00 0.00 -3.42; Si 0.62 1.06 -4.86; Si 0.63 0.98 -1.93; Ni -1.11 1.62 -3.37; Ni -1.87 -0.80 -3.39"}}, {"site_under_the_outermost_atoms_Å": 5.0, "the_guest_lies": "in the site", "formation_energy_eV": {"rev-vdW-DF2": 3.72, "RPBE": 4.02, "BEEF-vdW": 3.7, "r²SCAN+rVV10": 3.92, "range": "0.32 eV, 8% of their mean size", "signs": "agree"}, "in_rev-vdW-DF2": {"move_off_the_site_Å": 0.71, "height_over_the_clean_face's_outermost_atoms_Å": -5.09, "nearest_neighbours_Å": {"Si": [1.93, 1.94], "Ni": [1.96, 2.05]}, "bader_charge_e": -1.5, "largest_move_of_a_film_atom_Å": 0.38, "it_and_its_neighbours_Å": "N 0.00 0.00 -5.09; Si -0.99 -0.70 -3.59; Si -1.05 -0.68 -6.57; Ni -1.70 0.97 -5.04; Ni 0.60 1.96 -5.05"}}], "doubts": ["Some of these results are doubtful; see the notes after them."], "notes_on_the_results": {"doubts": ["The state at 0.0 Å has one of the film's atoms 1.2 Å off its site, so its energy includes that rearrangement.", "The state at 0.0 Å isn't the lowest that was found. A structure with one of the film's atoms moved by over 1.5 Å lies 0.32 eV lower, in rev-vdW-DF2 on the structures' mesh, and such structures weren't sought for themselves.", "The state at 1.6 Å isn't the lowest that was found. A structure with one of the film's atoms moved by over 1.5 Å lies 0.33 eV lower, in rev-vdW-DF2 on the structures' mesh, and such structures weren't sought for themselves."]}, "run_times": ["rev-vdW-DF2 single points on a crystal at several volumes in VASP, 2 runs (2 to 8 atoms): 395 to 1,259 s each on 16 vCPUs (AMD EPYC).", "RPBE single points on a crystal at several volumes in VASP, 2 runs (2 to 8 atoms): 23 to 200 s each on 16 vCPUs (AMD EPYC).", "BEEF-vdW single points on a crystal at several volumes in VASP, 2 runs (2 to 8 atoms): 395 to 592 s each on 16 vCPUs (AMD EPYC).", "r²SCAN+rVV10 single points on a crystal at several volumes in VASP, 2 runs (2 to 8 atoms): 367 to 719 s each on 16 vCPUs (AMD EPYC).", "a search with the learned potential PET-MAD, 5 runs (56 atoms): 50 to 104 s each on 16 vCPUs (AMD EPYC, Intel Xeon).", "rev-vdW-DF2 relaxation of a slab in VASP, with the learned potential PET-MAD choosing the steps, 11 runs (56 atoms): 343 to 757 s each on 16 vCPUs (AMD EPYC, Intel Xeon).", "rev-vdW-DF2 single point on a slab in VASP, with Bader's charges by critic2, 7 runs (56 atoms): 396 to 1,091 s each on 16 vCPUs (AMD EPYC, Intel Xeon).", "RPBE, BEEF-vdW and r²SCAN+rVV10 single points on a slab in VASP, 5 runs (56 atoms): 1,694 to 3,750 s each on 16 vCPUs (AMD EPYC, Intel Xeon).", "rev-vdW-DF2 test for spin in VASP, 5 runs (56 atoms): 1,235 to 4,601 s each on 16 vCPUs (AMD EPYC, Intel Xeon).", "rev-vdW-DF2 relaxation of a molecule, and its single points in four functionals, in VASP, 2 runs (2 to 4 atoms): 132 to 197 s each on 16 vCPUs (AMD EPYC, Intel Xeon)."]}